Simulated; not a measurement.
{"formula": "Cs2TiGe3O9", "space_group": "P6_3/m", "property": "lattice thermal conductivity", "of": {"temperature_K": 600}, "method": {"name": "the phonons' Boltzmann equation with three-phonon, four-phonon and isotope scattering, and wave-like tunnelling between branches, on forces from r²SCAN", "program": "The DFT code, phono3py 4.13 and FourPhonon 1.3, with our own scripts for the force constants", "known_error": "In our test of r²SCAN near 300 K on 7 crystals with such strongly damped phonons, it was typically a factor of 1.4 from the measured value, and mostly too low."}, "notes": ["The conductivity is a mean over directions, for the perfect lattice as it is at 0 K, whether or not that survives to this temperature.", "The force constants were fitted to the forces in 48 randomly displaced supercells, with Born charges found by perturbation theory with r²SCAN.", "The strongest bonds set the cubic forces' share, which says little of a loosely held atom.", "The carriers' medians are weighted by the heat that each mode carries, and that of the free path needn't be the product of the other two. These medians follow whichever modes still carry the heat, so more scattering can raise them.", "Branches are counted from the lowest at each wavevector.", "The phonons' mesh has 245 wavevectors, and a listed mode's share of the heat is that of all its equivalent wavevectors together. The modes nearest Γ also stand for the longer waves that the mesh misses, so their shares, and those of the lowest frequencies, depend on the mesh. The four-phonon rates are sampled at random, so the lifetime and share of a mode that is scattered mostly that way can be far off.", "Tunnelling between branches is in the conductivity, and is left out of the shares of the heat and of the medians.", "Wavevectors q are in the reciprocal axes of the conventional cell.", "The remaining notes are on the crystal's structure and ground state.", "In a wide-gap oxide of Ti, V, Nb, Ta, Mo or W, the gap in r²SCAN is typically 0 to 15% below the measured edge of absorption, by our tests."], "caution": "Some of these results are doubtful; see the notes after them.", "structure": {"cell": {"a": 7.219, "c": 10.425}, "sites": [["Cs", "4f", "1/3", "2/3", 0.0573], ["Ti", "2b", 0, 0, 0], ["Ge", "6h", 0.3694, 0.1398, 0.25], ["O", "6h", 0.4948, 0.4226, 0.25], ["O", "12i", 0.0339, 0.7962, 0.6077]], "relaxed_in": "r²SCAN", "starting_structure": "a measured one from the Crystallography Open Database"}, "values": {"conductivity_W_per_m_K": 1.3, "conductivity_by_axis_W_per_m_K": {"a": 1.1, "b": 1.1, "c": 1.6}, "isotopically_pure_conductivity_W_per_m_K": 1.3, "conductivity_in_100_nm_grains_W_per_m_K": 1.2, "conductivity_by_axis_within_one_100_nm_grain_W_per_m_K": {"a": 1.0, "b": 1.0, "c": 1.6}, "frequency_below_which_heat_is_carried_in_100_nm_grains_cm-1": {"50%": 49, "90%": 312}, "percent_of_heat_by_the_lowest_three_branches_in_100_nm_grains": 54, "lattice_thermal_diffusivity_mm2_per_s": 0.54, "isochoric_heat_capacity_MJ_per_m3_K": 2.42, "heat_carriers": {"median_free_path_nm": 9.0, "median_speed_km_per_s": 2.3, "median_lifetime_ps": 3.1, "percent_of_heat_capacity_that_carries_half_the_heat": 0.46}, "frequency_below_which_heat_is_carried_cm-1": {"50%": 45, "90%": 289}, "percent_of_heat_by_frequency_cm-1": {"0 to 50": 58, "50 to 100": 13, "100 to 150": 7, "150 to 200": 4, "200 to 250": 4, "250 to 300": 4, "300 to 350": 2, "350 to 400": 2, "over 400": 5}, "percent_of_heat_by_branch": {"1": 15, "2": 26, "3": 19, "4": 1, "5": 1, "6": 0, "7 to 90": 37}, "modes_that_carry_the_most_heat": [{"branch": 2, "at": "q = (1/7, 0, 1/5)", "equivalent_wavevectors": 12, "frequency_cm-1": 30, "speed_km_per_s": 2.7, "lifetime_ps": 12, "percent_of_heat": 8.8}, {"branch": 3, "at": "q = (1/7, 0, 0)", "equivalent_wavevectors": 6, "frequency_cm-1": 38, "speed_km_per_s": 4.6, "lifetime_ps": 6.1, "percent_of_heat": 8.2}, {"branch": 2, "at": "q = (1/7, 0, 0)", "equivalent_wavevectors": 6, "frequency_cm-1": 23, "speed_km_per_s": 2.8, "lifetime_ps": 14, "percent_of_heat": 6.9}, {"branch": 3, "at": "q = (1/7, 0, 1/5)", "equivalent_wavevectors": 12, "frequency_cm-1": 49, "speed_km_per_s": 4.0, "lifetime_ps": 3.2, "percent_of_heat": 5.2}, {"branch": 3, "at": "q = (0, 0, 1/5)", "equivalent_wavevectors": 2, "frequency_cm-1": 36, "speed_km_per_s": 5.0, "lifetime_ps": 9.6, "percent_of_heat": 4.4}, {"branch": 1, "at": "q = (1/7, 0, 1/5)", "equivalent_wavevectors": 12, "frequency_cm-1": 29, "speed_km_per_s": 2.6, "lifetime_ps": 6.0, "percent_of_heat": 4.1}, {"branch": 1, "at": "q = (1/7, 0, 0)", "equivalent_wavevectors": 6, "frequency_cm-1": 22, "speed_km_per_s": 2.8, "lifetime_ps": 7.5, "percent_of_heat": 3.6}, {"branch": 1, "at": "q = (1/7, 0, 2/5)", "equivalent_wavevectors": 12, "frequency_cm-1": 40, "speed_km_per_s": 1.9, "lifetime_ps": 6.2, "percent_of_heat": 1.8}], "heat_capacity_weighted_anharmonic_linewidth_percent_of_frequency": 7.1, "that_linewidth_without_four_phonon_scattering_percent": 4.7, "cubic_forces_at_classical_thermal_displacements_percent_of_harmonic": 24, "four_phonon_percent_of_heat_carrying_phonons_scattering": 25, "tunnelling_percent_of_conductivity": 50}, "ground_state": {"method": "r²SCAN", "program": "dft", "energy_above_hull_meV_per_atom": 0, "magnetic_order": "none"}, "notes_on_the_results": {"notes": ["The conductivity would be 20% higher without four-phonon scattering, and unchanged in the relaxation-time approximation.", "Our own correction for the longest sound waves, which phono3py's mesh samples poorly, gives 9% of the conductivity.", "The grains' walls are taken to scatter every phonon. The conductivity in grains includes 0.65 W/(m K) of tunnelling, which was calculated again with the walls' scattering added to the modes' widths. The values by axis within one grain include tunnelling.", "Tunnelling isn't calculated again for the mean values without four-phonon scattering and with one isotope of each element, but is held at 0.65 W/(m K).", "By the fitted force constants, the lowest optical mode at Γ is 59 cm⁻¹, moving the atoms mostly perpendicular to c, with 97% of its kinetic energy on Cs; and the lowest mode of the waves that double the cell, at A, is 45 cm⁻¹, moving the atoms mostly perpendicular to c, with 66% of its kinetic energy on Cs, 17% on Ge and 13% on O. A mode can be low because its atoms are heavy, so these shares needn't show which atom is held most loosely.", "At 600 K its phonons are strongly damped. Heat then also shifts their frequencies, which is left out, and can change the value by a third or more.", "A separate calculation of its harmonic spectrum, by frozen waves, found no imaginary mode at its own wavevectors."]}, "run_times": {"this_property": ["Drawing of randomly displaced supercells: 3 s on 4 vCPUs (AMD EPYC).", "r²SCAN single point, 48 runs: from 8 s (120 atoms, 1 k-point) to 57 s (150 atoms, 6 k-points) on 16 vCPUs (AMD EPYC), summing to 17 min.", "r²SCAN single point, 4 runs (90 atoms, 1 k-point): 20 to 21 s each on 4 vCPUs (AMD EPYC), summing to 82 s.", "r²SCAN DFPT permittivity and Born charges with their ground state (30 atoms, 48 k-points, further k-points of its own for the field's response): 28 s on 16 vCPUs (AMD EPYC).", "phono3py and FourPhonon, phonon Boltzmann transport with three-phonon scattering and randomly sampled four-phonon processes, after a fit of force constants to given forces (30 atoms, 245 three-phonon q-points): 5.5 min on 16 vCPUs (AMD EPYC).", "Together these used 6.1 vCPU-hours."]}}